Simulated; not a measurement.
{"formula": "Ba2VO4", "space_group": "P2_1/c", "property": "band gap", "method": {"name": "HSE06, without phonons or spin–orbit coupling", "program": "dft", "known_error": "In our tests on seven magnetic oxides of Ti or V, HSE06's gap was 0.9 to 2.2 eV wider than the measured one."}, "notes": ["The least direct gap is taken within one spin.", "HSE06's band edges were sought on its k-mesh, at points where the ground state's bands lie at or near their edges, and where its own levels pointed to a narrower gap. So a place that symmetry doesn't fix is usually taken from those bands, and is only rough.", "Excitations within a partly filled d shell can absorb light far below this gap.", "Coordinates of k are in the reciprocal axes of the conventional cell.", "The remaining notes are on the crystal's structure and ground state.", "r²SCAN+U can choose the wrong magnetic order, or give one to a crystal that really has none.", "A U can give moments to a compound with one d electron that really has none, as it does the metal SrVO₃, and VO₂, whose ions really pair."], "caution": "The crystal's structure or ground state is in some doubt; see the notes after the results.", "structure": {"cell": {"a": 6.128, "b": 7.69, "c": 11.645, "beta": 117.86}, "sites": [["Ba", "4e", 0.0266, 0.0043, 0.3029], ["Ba", "4e", 0.3154, 0.6564, 0.575], ["V", "4e", 0.3401, 0.2193, 0.5816], ["O", "4e", 0.142, 0.178, 0.1352], ["O", "4e", 0.2468, 0.174, 0.9268], ["O", "4e", 0.2904, 0.5078, 0.0824], ["O", "4e", 0.3357, 0.7405, 0.3313]], "relaxed_in": "r²SCAN+U (U = 1 eV on V)", "starting_structure": "a calculated one from the Materials Project"}, "values": {"band_gap_eV": 2.56, "gap_type": "indirect", "valence_top_at": "near k = (0.33, 0.42, −0.56)", "conduction_bottom_at": "Γ", "least_direct_gap_eV": 2.61, "least_direct_gap_at": "Γ", "sizes_of_the_largest_moments_within_atomic_spheres_μB": {"V": 0.7}}, "ground_state": {"method": "r²SCAN+U", "program": "dft", "energy_above_hull_meV_per_atom": 0, "band_gap_eV": 1.02, "magnetic_order": "ferromagnetic", "kind_of_order_is_decided_in_this_method": false}, "notes_on_the_results": {"notes": ["Both edges belong to the majority spin.", "The remaining notes are on the crystal's structure and ground state.", "The lowest calculated mixture of competing phases rests on the fitted energy of V, with which that metal's compounds are usually off by 0.1 eV for each of its atoms, and seldom by over 0.3. Alloys and other metal-rich compounds of V are left out in r²SCAN+U, and one of them might lower the mixture.", "The magnetic order is undecided, since the lowest states are too close to rank with confidence.", "The gap depends on the order: in r²SCAN+U and on the same k-points, another state, with opposed spins and no net moment, has a gap that is 0.11 eV wider."]}, "run_times": {"this_property": ["HSE06 single point with band energies (28 atoms, 18 k-points, bands at 3 k-points, spin-polarised): 6.2 min on 16 vCPUs (AMD EPYC)."]}}